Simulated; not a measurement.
{"pair": "Mn–Tl", "atomic_numbers": [25, 81], "series": ["Short-range repulsion between Mn and another atom", "Short-range repulsion between Tl and another atom"], "about": "The energy of two neutral atoms as they're pushed together, over that of the separate atoms in the same method. It sets how an ion scatters and slows in plasma etching, sputtering and implantation. Each value is that of the lowest electronic state found with the nuclei at rest. A real collision can be too fast to stay in that state, and can eject electrons, and in a solid the neighbours change the last few eV.", "method": "All-electron calculations in PySCF, spin-unrestricted, with scalar relativity (spin-free X2C), Gaussian nuclei, density fitting and no spin–orbit coupling. The basis is Dyall's uncontracted all-electron triple-zeta one, to which we added even-tempered diffuse functions, and d and f functions in its gaps. It has no counterpoise correction. Of the functionals, r²SCAN is the main one, and only ωB97M-V has a term for dispersion.", "search": "At each distance r²SCAN searched the spins and the numbers of filled σ, π, δ and φ orbitals, in the like double-zeta basis, with real orbitals and the symmetry C2v. It moved one electron at a time, tried the neighbouring distances' configurations and orbitals, and tried opposite spins on the two atoms. The other methods ranked up to twelve of its configurations within 2 eV of its lowest, in that basis. Its own lowest few and each of theirs were then run in the triple-zeta basis, where each method gives its lowest. They all start from r²SCAN's orbitals, so they can miss a state that it puts higher or lacks, as where Hartree–Fock would part the two spins further, or slide into another of the same symmetry. No solution's stability was tested, so one may be a saddle point, and too high. For each free atom, up to eight within 2 eV were run in every method. A d-block atom was also run from every high-spin filling of its s and d orbitals, and of their hybrids. Under about 100 eV, Hartree–Fock then made a like search of its own for the pair, and gives the lower of its two results. MP2 and CCSD(T) weren't run on that search's states.", "correlated_methods": "CCSD(T) is unrestricted MP2 in the triple-zeta basis, plus the difference between CCSD(T) and MP2 in the double-zeta one, without its highest empty orbitals. For the pair it's the lowest over the configurations that are lowest in r²SCAN, ωB97M-V or MP2. A run with an amplitude over 0.6 has broken down, and isn't counted, for the pair or for an atom. CCSD(T) also needs the same Hartree–Fock determinant in both bases. So under 100 eV it isn't given where a jump in the difference between their MP2 correlation energies suggests otherwise, as at about 0.2% of points. MP2 and CCSD(T) correlate the outer 20 of the 106 electrons, and are given only at distances where a gap still lies between those and the rest. In MP2 tests of four heavy pairs that freeze shallow shells, that raised the repulsion by up to 4% at 20 to 110 eV, and by up to 16% at a few eV.", "formulas": "ZBL, Kr–C and Molière aren't calculations of this pair. They're the general screened Coulomb formulas that simulators of sputtering and implantation use, with the last two on Firsov's screening length, as in SDTrimSP's manual (Mutzke et al., report IPP 2019-02).", "numerical_checks": "A sample of 89 pairs was searched again, about twice as widely. Atoms with open d shells are the hardest to search, and there is one such atom in 39 of those pairs, and two in 14. Of the sample's 1845 distances, the second search was over 0.05 eV lower at 5 (at worst by 0.08 eV, for Mg–La at 2.2 Å, or 4% of its energy of 2.11 eV), and the first at 4 (at worst by 0.12 eV, for Br–Zr at 2 Å, or 7.1% of its energy of -1.67 eV). At 24 test geometries of 12 pairs, a much finer grid, exact integrals on the same density, and dropping fewer nearly dependent functions each moved r²SCAN's repulsion by at most 0.004 eV, and at most 0.7%.", "lab_check": "This sort of pair hasn't been checked against measurements, which we have only for pairs of noble gases. Pairs of noble gases missed our check against 26 curves of 14 pairs, which were fitted to the scattering of fast beams between 1954 and 1974, and mostly come from one review (Leonas, Sov. Phys. Usp. 15, 266 (1973)). At the middles of those curves, from 0.4 to 78 eV, r²SCAN's closest approach is off by a mean 5.4% (the mark was 5%, the signed mean is +3.7% and the worst 13%), CCSD(T)'s by 5.4% and the ZBL formula's by 9.7%. In its changes between pairs, of a mean 0.61 Å, r²SCAN is off by 21% (the mark was a third), with the right sign in 219 of the 222 over 0.1 Å.", "doubts": ["All the methods lack spin–orbit coupling, which is strong in Tl. In rough tests of six pairs with W, Pt, Pb or Bi (smeared r²SCAN without spin, in the double-zeta basis), it raised the repulsion by 8 to 48% at 2 to 5 eV, and moved it by up to 5% near 35 eV, and by at most 0.6% over 200 eV. So the last few eV are probably too low, and the free atom's spin needn't be the real one's."], "free_atoms_in_r²SCAN": {"Mn": {"spin": 5, "highest_filled_level_eV": -4.55}, "Tl": {"spin": 1, "highest_filled_level_eV": -2.89}}, "energies_eV": [{"distance_Å": 0.3, "r²SCAN": 11107.9, "LDA": 11083.4, "PBE0": 11102.0, "ωB97M-V": 11107.4, "Hartree–Fock": 11119.8, "MP2": 11115.3, "CCSD(T)": 11115.8, "ZBL": 11936.0, "Kr–C": 10936.4, "Molière": 11761.6}, {"distance_Å": 0.35, "r²SCAN": 7347.2, "LDA": 7327.5, "PBE0": 7342.5, "ωB97M-V": 7346.6, "Hartree–Fock": 7356.7, "MP2": 7350.9, "CCSD(T)": 7351.8, "ZBL": 7967.1, "Kr–C": 7257.8, "Molière": 8183.0}, {"distance_Å": 0.4, "r²SCAN": 5002.5, "LDA": 4986.9, "PBE0": 4999.0, "ωB97M-V": 5002.2, "Hartree–Fock": 5009.3, "ZBL": 5505.8, "Kr–C": 4976.3, "Molière": 5867.0}, {"distance_Å": 0.45, "r²SCAN": 3529.9, "LDA": 3516.7, "PBE0": 3527.3, "ωB97M-V": 3530.1, "Hartree–Fock": 3536.5, "ZBL": 3911.9, "Kr–C": 3503.3, "Molière": 4297.2}, {"distance_Å": 0.5, "r²SCAN": 2559.7, "LDA": 2548.2, "PBE0": 2557.8, "ωB97M-V": 2560.5, "Hartree–Fock": 2566.6, "ZBL": 2842.7, "Kr–C": 2520.7, "Molière": 3197.0}, {"distance_Å": 0.6, "r²SCAN": 1391.5, "LDA": 1382.5, "PBE0": 1390.3, "ωB97M-V": 1392.5, "Hartree–Fock": 1399.0, "ZBL": 1581.9, "Kr–C": 1375.1, "Molière": 1829.4}, {"distance_Å": 0.7, "r²SCAN": 777.8, "LDA": 771.1, "PBE0": 777.2, "ωB97M-V": 778.9, "Hartree–Fock": 784.5, "ZBL": 927.9, "Kr–C": 791.0, "Molière": 1079.6}, {"distance_Å": 0.8, "r²SCAN": 457.3, "LDA": 451.7, "PBE0": 457.0, "ωB97M-V": 458.4, "Hartree–Fock": 464.3, "MP2": 459.1, "CCSD(T)": 459.7, "ZBL": 566.0, "Kr–C": 472.9, "Molière": 650.9}, {"distance_Å": 0.9, "r²SCAN": 282.7, "LDA": 277.8, "PBE0": 282.6, "ωB97M-V": 283.7, "Hartree–Fock": 290.3, "MP2": 284.3, "CCSD(T)": 285.2, "ZBL": 356.0, "Kr–C": 290.7, "Molière": 398.8}, {"distance_Å": 1.0, "r²SCAN": 182.2, "LDA": 177.8, "PBE0": 182.4, "ωB97M-V": 183.2, "Hartree–Fock": 189.6, "MP2": 183.8, "CCSD(T)": 184.9, "ZBL": 229.8, "Kr–C": 182.5, "Molière": 247.4}, {"distance_Å": 1.1, "r²SCAN": 120.1, "LDA": 116.4, "PBE0": 120.5, "ωB97M-V": 121.4, "Hartree–Fock": 127.4, "MP2": 121.4, "CCSD(T)": 122.7, "ZBL": 151.7, "Kr–C": 116.4, "Molière": 155.1}, {"distance_Å": 1.2, "r²SCAN": 80.26, "LDA": 77.17, "PBE0": 81.06, "ωB97M-V": 81.79, "Hartree–Fock": 86.68, "MP2": 81.83, "CCSD(T)": 82.87, "ZBL": 102.1, "Kr–C": 75.07, "Molière": 97.99}, {"distance_Å": 1.3, "r²SCAN": 53.97, "LDA": 51.38, "PBE0": 54.77, "ωB97M-V": 55.44, "Hartree–Fock": 59.75, "MP2": 54.15, "CCSD(T)": 56.32, "ZBL": 70.02, "Kr–C": 48.88, "Molière": 62.36}, {"distance_Å": 1.4, "r²SCAN": 36.26, "LDA": 33.73, "PBE0": 37.16, "ωB97M-V": 37.66, "Hartree–Fock": 40.44, "MP2": 38.21, "CCSD(T)": 38.59, "ZBL": 48.81, "Kr–C": 32.07, "Molière": 39.92}, {"distance_Å": 1.5, "r²SCAN": 24.05, "LDA": 21.84, "PBE0": 24.87, "ωB97M-V": 25.3, "Hartree–Fock": 27.61, "MP2": 25.84, "CCSD(T)": 25.85, "ZBL": 34.54, "Kr–C": 21.17, "Molière": 25.68}, {"distance_Å": 1.6, "r²SCAN": 15.58, "LDA": 13.92, "PBE0": 16.4, "ωB97M-V": 17.02, "Hartree–Fock": 19.0, "MP2": 17.55, "CCSD(T)": 17.34, "ZBL": 24.78, "Kr–C": 14.04, "Molière": 16.6}, {"distance_Å": 1.8, "r²SCAN": 6.222, "LDA": 4.871, "PBE0": 7.009, "ωB97M-V": 7.607, "Hartree–Fock": 9.114, "MP2": 8.104, "CCSD(T)": 7.806, "ZBL": 13.22, "Kr–C": 6.258, "Molière": 7.012}, {"distance_Å": 2.0, "r²SCAN": 2.172, "LDA": 1.063, "PBE0": 2.905, "ωB97M-V": 3.334, "Hartree–Fock": 4.415, "MP2": 3.733, "CCSD(T)": 3.519, "ZBL": 7.333, "Kr–C": 2.825, "Molière": 2.999}, {"distance_Å": 2.2, "r²SCAN": 0.473, "LDA": -0.518, "PBE0": 0.881, "ωB97M-V": 1.219, "Hartree–Fock": 2.195, "MP2": 1.621, "CCSD(T)": 1.346, "ZBL": 4.193, "Kr–C": 1.289, "Molière": 1.296}, {"distance_Å": 2.4, "r²SCAN": -0.483, "LDA": -1.305, "PBE0": -0.112, "ωB97M-V": 0.244, "Hartree–Fock": 1.046, "MP2": 0.561, "CCSD(T)": 0.321, "ZBL": 2.453, "Kr–C": 0.593, "Molière": 0.565}, {"distance_Å": 2.6, "r²SCAN": -0.868, "LDA": -1.563, "PBE0": -0.53, "ωB97M-V": -0.174, "Hartree–Fock": 0.387, "MP2": 0.075, "CCSD(T)": -0.135, "ZBL": 1.46, "Kr–C": 0.275, "Molière": 0.248}], "closest_approach": {"about": "The turning point of a head-on collision with that energy in the centre-of-mass frame, by interpolating each method's energies.", "values": [{"energy_eV": 1, "distance_Å": {"r²SCAN": 2.123, "LDA": 2.006, "PBE0": 2.183, "ωB97M-V": 2.233, "Hartree–Fock": 2.411, "MP2": 2.301, "CCSD(T)": 2.252, "ZBL": 2.749, "Kr–C": 2.265, "Molière": 2.262}, "formulas'_errors_in_%_of_r²SCAN's_distance": {"ZBL": 29.5, "Kr–C": 6.7, "Molière": 6.6}, "of_the_methods_but_Hartree–Fock": {"spread_in_%_of_r²SCAN's_distance": 13.9, "against_ZBL": "all stop the atoms closer together"}}, {"energy_eV": 3, "distance_Å": {"r²SCAN": 1.942, "LDA": 1.877, "PBE0": 1.993, "ωB97M-V": 2.023, "Hartree–Fock": 2.111, "MP2": 2.055, "CCSD(T)": 2.037, "ZBL": 2.324, "Kr–C": 1.985, "Molière": 2.0}, "formulas'_errors_in_%_of_r²SCAN's_distance": {"ZBL": 19.7, "Kr–C": 2.2, "Molière": 3.0}, "of_the_methods_but_Hartree–Fock": {"spread_in_%_of_r²SCAN's_distance": 9.1, "against_ZBL": "all stop the atoms closer together"}}, {"energy_eV": 10, "distance_Å": {"r²SCAN": 1.698, "LDA": 1.667, "PBE0": 1.717, "ωB97M-V": 1.732, "Hartree–Fock": 1.774, "MP2": 1.745, "CCSD(T)": 1.738, "ZBL": 1.893, "Kr–C": 1.684, "Molière": 1.717}, "formulas'_errors_in_%_of_r²SCAN's_distance": {"ZBL": 11.5, "Kr–C": -0.9, "Molière": 1.1}, "of_the_methods_but_Hartree–Fock": {"spread_in_%_of_r²SCAN's_distance": 4.6, "against_ZBL": "all stop the atoms closer together"}}, {"energy_eV": 30, "distance_Å": {"r²SCAN": 1.447, "LDA": 1.427, "PBE0": 1.454, "ωB97M-V": 1.457, "Hartree–Fock": 1.478, "MP2": 1.462, "CCSD(T)": 1.463, "ZBL": 1.542, "Kr–C": 1.416, "Molière": 1.465}, "formulas'_errors_in_%_of_r²SCAN's_distance": {"ZBL": 6.6, "Kr–C": -2.1, "Molière": 1.2}, "of_the_methods_but_Hartree–Fock": {"spread_in_%_of_r²SCAN's_distance": 2.5, "against_ZBL": "all stop the atoms closer together"}}, {"energy_eV": 100, "distance_Å": {"r²SCAN": 1.145, "LDA": 1.137, "PBE0": 1.147, "ωB97M-V": 1.149, "Hartree–Fock": 1.163, "MP2": 1.149, "CCSD(T)": 1.152, "ZBL": 1.205, "Kr–C": 1.134, "Molière": 1.196}, "formulas'_errors_in_%_of_r²SCAN's_distance": {"ZBL": 5.3, "Kr–C": -0.9, "Molière": 4.4}, "of_the_methods_but_Hartree–Fock": {"spread_in_%_of_r²SCAN's_distance": 1.3, "against_ZBL": "all stop the atoms closer together"}}, {"energy_eV": 300, "distance_Å": {"r²SCAN": 0.887, "LDA": 0.884, "PBE0": 0.887, "ωB97M-V": 0.888, "Hartree–Fock": 0.893, "MP2": 0.888, "CCSD(T)": 0.889, "ZBL": 0.938, "Kr–C": 0.893, "Molière": 0.959}, "formulas'_errors_in_%_of_r²SCAN's_distance": {"ZBL": 5.8, "Kr–C": 0.7, "Molière": 8.1}, "of_the_methods_but_Hartree–Fock": {"spread_in_%_of_r²SCAN's_distance": 0.6, "against_ZBL": "all stop the atoms closer together"}}, {"energy_eV": 1000, "distance_Å": {"r²SCAN": 0.656, "LDA": 0.655, "PBE0": 0.656, "ωB97M-V": 0.656, "Hartree–Fock": 0.657, "ZBL": 0.685, "Kr–C": 0.657, "Molière": 0.715}, "formulas'_errors_in_%_of_r²SCAN's_distance": {"ZBL": 4.5, "Kr–C": 0.1, "Molière": 9.0}, "of_the_methods_but_Hartree–Fock": {"spread_in_%_of_r²SCAN's_distance": 0.2, "against_ZBL": "all stop the atoms closer together"}}, {"energy_eV": 3000, "distance_Å": {"r²SCAN": 0.475, "LDA": 0.4744, "PBE0": 0.4749, "ωB97M-V": 0.475, "Hartree–Fock": 0.4754, "ZBL": 0.4913, "Kr–C": 0.4732, "Molière": 0.511}, "formulas'_errors_in_%_of_r²SCAN's_distance": {"ZBL": 3.4, "Kr–C": -0.4, "Molière": 7.6}, "of_the_methods_but_Hartree–Fock": {"spread_in_%_of_r²SCAN's_distance": 0.1, "against_ZBL": "all stop the atoms closer together"}}]}, "momentum_transfer_cross_section": {"about": "The classical scattering integral of 1 − cos θ over the impact area, at that energy in the centre-of-mass frame, by our own quadrature. A calculated curve counts only where it's positive, so the pair's attraction is left out. The nuclear stopping is the energy that the moving atom loses to one at rest, integrated over the impact area, and so is that area times half its loss in a head-on collision. It's for the elements' mean masses, and leaves out electronic stopping.", "values": [{"energy_eV": 100, "area_Å²": {"r²SCAN": 4.8, "LDA": 4.73, "PBE0": 4.82, "ωB97M-V": 4.84, "Hartree–Fock": 4.95, "MP2": 4.82, "CCSD(T)": 4.87, "ZBL": 5.29, "Kr–C": 4.63, "Molière": 5.07}, "formulas'_errors_in_%_of_r²SCAN's_area": {"ZBL": 10.0, "Kr–C": -3.7, "Molière": 5.5}, "nuclear_stopping": {"Mn on Tl": {"energy_in_the_laboratory_eV": 127, "eV_Å²": {"r²SCAN": 204.0, "ZBL": 224.0}}, "Tl on Mn": {"energy_in_the_laboratory_eV": 472, "eV_Å²": {"r²SCAN": 757.0, "ZBL": 833.0}}}}, {"energy_eV": 300, "area_Å²": {"r²SCAN": 2.96, "LDA": 2.93, "PBE0": 2.96, "ωB97M-V": 2.96, "Hartree–Fock": 3.01, "MP2": 2.96, "CCSD(T)": 2.97, "ZBL": 3.27, "Kr–C": 2.95, "Molière": 3.36}, "formulas'_errors_in_%_of_r²SCAN's_area": {"ZBL": 10.6, "Kr–C": -0.2, "Molière": 13.5}, "nuclear_stopping": {"Mn on Tl": {"energy_in_the_laboratory_eV": 381, "eV_Å²": {"r²SCAN": 376.0, "ZBL": 416.0}}, "Tl on Mn": {"energy_in_the_laboratory_eV": 1416, "eV_Å²": {"r²SCAN": 1400.0, "ZBL": 1550.0}}}}, {"energy_eV": 1000, "area_Å²": {"r²SCAN": 1.63, "LDA": 1.63, "PBE0": 1.63, "ωB97M-V": 1.63, "Hartree–Fock": 1.64, "ZBL": 1.81, "Kr–C": 1.65, "Molière": 1.95}, "formulas'_errors_in_%_of_r²SCAN's_area": {"ZBL": 10.6, "Kr–C": 1.3, "Molière": 19.3}, "nuclear_stopping": {"Mn on Tl": {"energy_in_the_laboratory_eV": 1269, "eV_Å²": {"r²SCAN": 692.0, "ZBL": 765.0}}, "Tl on Mn": {"energy_in_the_laboratory_eV": 4720, "eV_Å²": {"r²SCAN": 2570.0, "ZBL": 2850.0}}}}, {"energy_eV": 3000, "area_Å²": {"r²SCAN": 0.898, "LDA": 0.896, "PBE0": 0.897, "ωB97M-V": 0.898, "Hartree–Fock": 0.899, "ZBL": 0.966, "Kr–C": 0.893, "Molière": 1.06}, "formulas'_errors_in_%_of_r²SCAN's_area": {"ZBL": 7.6, "Kr–C": -0.6, "Molière": 17.6}, "nuclear_stopping": {"Mn on Tl": {"energy_in_the_laboratory_eV": 3806, "eV_Å²": {"r²SCAN": 1140.0, "ZBL": 1230.0}}, "Tl on Mn": {"energy_in_the_laboratory_eV": 14161, "eV_Å²": {"r²SCAN": 4250.0, "ZBL": 4570.0}}}}]}, "electronic_states": {"about": "In r²SCAN. The screening is the energy as a share of the bare nuclei's repulsion. The spin is the excess of electrons with one spin over those with the other, or 2S. Where S² is well over S(S + 1), the determinant mixes several spin states, and its spin needn't be the true ground state's. Other methods' spins are given where their lowest configuration's differs. A dipole is positive if the second atom's end is. The next configuration's energy is over the lowest's, and is given only where one that was run lies within 1 eV. It has to differ in its numbers of σ, π, δ or φ electrons, or of doubly filled orbitals.", "values": [{"distance_Å": 0.3, "screening": 0.114, "electrons": "37 σ, 45 π, 20 δ, 4 φ", "spin": 2, "S²": 2.0, "highest_filled_level_eV": -2.63, "dipole_D": -3.08, "next_configuration_eV": 0.12, "starts_tried": 18}, {"distance_Å": 0.35, "screening": 0.0882, "electrons": "38 σ, 44 π, 20 δ, 4 φ", "spin": 0, "S²": 0.0, "highest_filled_level_eV": -3.91, "dipole_D": 2.79, "starts_tried": 7}, {"distance_Å": 0.4, "screening": 0.0686, "electrons": "38 σ, 44 π, 20 δ, 4 φ", "spin": 0, "S²": 0.0, "highest_filled_level_eV": -4.62, "dipole_D": 3.21, "starts_tried": 8}, {"distance_Å": 0.45, "screening": 0.0545, "electrons": "38 σ, 44 π, 20 δ, 4 φ", "spin": 0, "S²": 0.0, "highest_filled_level_eV": -4.84, "dipole_D": 2.49, "starts_tried": 7}, {"distance_Å": 0.5, "screening": 0.0439, "electrons": "38 σ, 44 π, 20 δ, 4 φ", "spin": 0, "S²": 0.46, "highest_filled_level_eV": -5.09, "dipole_D": 0.82, "next_configuration_eV": 0.58, "starts_tried": 9}, {"distance_Å": 0.6, "screening": 0.0286, "electrons": "38 σ, 44 π, 20 δ, 4 φ", "spin": 0, "S²": 0.0, "highest_filled_level_eV": -5.22, "dipole_D": -2.16, "next_configuration_eV": 0.77, "starts_tried": 8}, {"distance_Å": 0.7, "screening": 0.0187, "electrons": "38 σ, 44 π, 20 δ, 4 φ", "spin": 0, "S²": 0.0, "highest_filled_level_eV": -4.78, "dipole_D": -1.32, "next_configuration_eV": 0.78, "starts_tried": 8}, {"distance_Å": 0.8, "screening": 0.0125, "electrons": "38 σ, 44 π, 20 δ, 4 φ", "spin": 0, "S²": 0.0, "highest_filled_level_eV": -4.79, "dipole_D": -1.02, "next_configuration_eV": 0.86, "starts_tried": 10}, {"distance_Å": 0.9, "screening": 0.00872, "electrons": "38 σ, 44 π, 20 δ, 4 φ", "spin": 0, "S²": 0.0, "highest_filled_level_eV": -4.82, "dipole_D": -0.92, "spin_in_other_methods": {"Hartree–Fock": 2}, "next_configuration_eV": 0.71, "starts_tried": 12}, {"distance_Å": 1.0, "screening": 0.00625, "electrons": "38 σ, 44 π, 20 δ, 4 φ", "spin": 0, "S²": 0.85, "highest_filled_level_eV": -4.83, "dipole_D": -1.29, "spin_in_other_methods": {"Hartree–Fock": 4}, "next_configuration_eV": 0.21, "starts_tried": 23}, {"distance_Å": 1.1, "screening": 0.00453, "electrons": "39 σ, 43 π, 20 δ, 4 φ", "spin": 4, "S²": 6.01, "highest_filled_level_eV": -4.75, "dipole_D": 0.76, "next_configuration_eV": 0.04, "starts_tried": 20}, {"distance_Å": 1.2, "screening": 0.0033, "electrons": "39 σ, 44 π, 19 δ, 4 φ", "spin": 6, "S²": 12.01, "highest_filled_level_eV": -5.33, "dipole_D": 0.05, "spin_in_other_methods": {"LDA": 4, "ωB97M-V": 4, "MP2": 4}, "next_configuration_eV": 0.27, "starts_tried": 23}, {"distance_Å": 1.3, "screening": 0.00241, "electrons": "39 σ, 44 π, 19 δ, 4 φ", "spin": 6, "S²": 12.01, "highest_filled_level_eV": -4.69, "dipole_D": -0.47, "spin_in_other_methods": {"LDA": 2, "Hartree–Fock": 8, "MP2": 0}, "next_configuration_eV": 0.04, "starts_tried": 26}, {"distance_Å": 1.4, "screening": 0.00174, "electrons": "39 σ, 44 π, 19 δ, 4 φ", "spin": 2, "S²": 3.08, "highest_filled_level_eV": -4.12, "dipole_D": -2.42, "spin_in_other_methods": {"Hartree–Fock": 8, "MP2": 8}, "next_configuration_eV": 0.31, "starts_tried": 31}, {"distance_Å": 1.5, "screening": 0.00124, "electrons": "40 σ, 44 π, 18 δ, 4 φ", "spin": 4, "S²": 6.88, "highest_filled_level_eV": -4.26, "dipole_D": -0.77, "spin_in_other_methods": {"LDA": 2, "ωB97M-V": 2, "Hartree–Fock": 8, "MP2": 8, "CCSD(T)": 2}, "next_configuration_eV": 0.21, "starts_tried": 23}, {"distance_Å": 1.6, "screening": 0.000855, "electrons": "40 σ, 44 π, 18 δ, 4 φ", "spin": 4, "S²": 6.78, "highest_filled_level_eV": -4.38, "dipole_D": -0.78, "spin_in_other_methods": {"Hartree–Fock": 8, "MP2": 8}, "next_configuration_eV": 0.58, "starts_tried": 19}, {"distance_Å": 1.8, "screening": 0.000384, "electrons": "40 σ, 44 π, 18 δ, 4 φ", "spin": 4, "S²": 6.77, "highest_filled_level_eV": -4.17, "dipole_D": -0.88, "spin_in_other_methods": {"Hartree–Fock": 8, "MP2": 8}, "next_configuration_eV": 0.6, "starts_tried": 17}, {"distance_Å": 2.0, "screening": 0.000149, "electrons": "40 σ, 44 π, 18 δ, 4 φ", "spin": 4, "S²": 6.89, "highest_filled_level_eV": -3.93, "dipole_D": -1.03, "spin_in_other_methods": {"Hartree–Fock": 8, "MP2": 8}, "next_configuration_eV": 0.4, "starts_tried": 20}, {"distance_Å": 2.2, "screening": 3.57e-05, "electrons": "41 σ, 43 π, 18 δ, 4 φ", "spin": 4, "S²": 6.55, "highest_filled_level_eV": -4.09, "dipole_D": -0.41, "spin_in_other_methods": {"Hartree–Fock": 8}, "next_configuration_eV": 0.07, "starts_tried": 21}, {"distance_Å": 2.4, "screening": -3.98e-05, "electrons": "41 σ, 43 π, 18 δ, 4 φ", "spin": 4, "S²": 6.69, "highest_filled_level_eV": -3.8, "dipole_D": -0.67, "next_configuration_eV": 0.49, "starts_tried": 22}, {"distance_Å": 2.6, "screening": -7.74e-05, "electrons": "41 σ, 43 π, 18 δ, 4 φ", "spin": 4, "S²": 6.79, "highest_filled_level_eV": -3.56, "dipole_D": -0.74, "next_configuration_eV": 0.44, "starts_tried": 17}]}, "convergence_with_the_basis": [{"distance_Å": 0.5, "r²SCAN_eV": {"double_zeta": 2605.6, "triple_zeta": 2559.7, "quadruple_zeta": 2555.5}, "triple_over_quadruple_in_%": 0.2}, {"distance_Å": 0.9, "r²SCAN_eV": {"double_zeta": 289.0, "triple_zeta": 282.7, "quadruple_zeta": 281.2}, "triple_over_quadruple_in_%": 0.5}, {"distance_Å": 1.4, "r²SCAN_eV": {"double_zeta": 36.88, "triple_zeta": 36.26, "quadruple_zeta": 36.18}, "triple_over_quadruple_in_%": 0.2}, {"distance_Å": 2.0, "r²SCAN_eV": {"double_zeta": 2.221, "triple_zeta": 2.172, "quadruple_zeta": 2.159}, "triple_over_quadruple_in_%": 0.6}], "against_VASP": {"about": "How close VASP's PAW files can come. These are other runs than those above: r²SCAN without spin and with Fermi smearing of 0.3 eV, for the pair and its atoms, so that both codes treat spin and occupations alike. The values are free energies. VASP had its PBE-made files, a cubic box of 11 Å and the stated cutoff. Its error is against PySCF with all electrons, and includes those of its frozen cores, its overlapping spheres, its cutoff and its box, and that of PySCF's basis. The box's reached 3.5% in tests with Cs, at 3 eV. VASP's error is given as a percentage only where the all-electron repulsion is over 3 eV. A null is a run that didn't converge or finish, as VASP's may not where its spheres overlap far.", "values": [{"distance_Å": 1.0, "all_electrons_eV": 177.5, "VASP_eV": {"Mn and Tl at 400 eV": -2.268, "Mn_pv and Tl_d at 400 eV": 102.8, "Mn_sv_GW and Tl_sv_GW at 900 eV": 222.2}, "error_in_%": {"Mn and Tl at 400 eV": -101.3, "Mn_pv and Tl_d at 400 eV": -42.1, "Mn_sv_GW and Tl_sv_GW at 900 eV": 25.2}}, {"distance_Å": 1.1, "all_electrons_eV": 115.9, "VASP_eV": {"Mn and Tl at 400 eV": -4.841, "Mn_pv and Tl_d at 400 eV": 67.72, "Mn_sv_GW and Tl_sv_GW at 900 eV": 133.8}, "error_in_%": {"Mn and Tl at 400 eV": -104.2, "Mn_pv and Tl_d at 400 eV": -41.6, "Mn_sv_GW and Tl_sv_GW at 900 eV": 15.4}}, {"distance_Å": 1.2, "all_electrons_eV": 76.27, "VASP_eV": {"Mn and Tl at 400 eV": -4.626, "Mn_pv and Tl_d at 400 eV": 47.62, "Mn_sv_GW and Tl_sv_GW at 900 eV": 82.8}, "error_in_%": {"Mn and Tl at 400 eV": -106.1, "Mn_pv and Tl_d at 400 eV": -37.6, "Mn_sv_GW and Tl_sv_GW at 900 eV": 8.6}}, {"distance_Å": 1.3, "all_electrons_eV": 50.06, "VASP_eV": {"Mn and Tl at 400 eV": -3.169, "Mn_pv and Tl_d at 400 eV": 34.85, "Mn_sv_GW and Tl_sv_GW at 900 eV": 52.35}, "error_in_%": {"Mn and Tl at 400 eV": -106.3, "Mn_pv and Tl_d at 400 eV": -30.4, "Mn_sv_GW and Tl_sv_GW at 900 eV": 4.6}}, {"distance_Å": 1.4, "all_electrons_eV": 32.51, "VASP_eV": {"Mn and Tl at 400 eV": -1.485, "Mn_pv and Tl_d at 400 eV": 25.64, "Mn_sv_GW and Tl_sv_GW at 900 eV": 33.23}, "error_in_%": {"Mn and Tl at 400 eV": -104.6, "Mn_pv and Tl_d at 400 eV": -21.1, "Mn_sv_GW and Tl_sv_GW at 900 eV": 2.2}}, {"distance_Å": 1.5, "all_electrons_eV": 20.75, "VASP_eV": {"Mn and Tl at 400 eV": -0.144, "Mn_pv and Tl_d at 400 eV": 18.4, "Mn_sv_GW and Tl_sv_GW at 900 eV": 20.97}, "error_in_%": {"Mn and Tl at 400 eV": -100.7, "Mn_pv and Tl_d at 400 eV": -11.3, "Mn_sv_GW and Tl_sv_GW at 900 eV": 1.1}}, {"distance_Å": 1.6, "all_electrons_eV": 12.92, "VASP_eV": {"Mn and Tl at 400 eV": 0.63, "Mn_pv and Tl_d at 400 eV": 12.55, "Mn_sv_GW and Tl_sv_GW at 900 eV": 13.03}, "error_in_%": {"Mn and Tl at 400 eV": -95.1, "Mn_pv and Tl_d at 400 eV": -2.8, "Mn_sv_GW and Tl_sv_GW at 900 eV": 0.9}}, {"distance_Å": 1.8, "all_electrons_eV": 4.286, "VASP_eV": {"Mn and Tl at 400 eV": 0.659, "Mn_pv and Tl_d at 400 eV": 4.548, "Mn_sv_GW and Tl_sv_GW at 900 eV": 4.349}, "error_in_%": {"Mn and Tl at 400 eV": -84.6, "Mn_pv and Tl_d at 400 eV": 6.1, "Mn_sv_GW and Tl_sv_GW at 900 eV": 1.5}}, {"distance_Å": 2.0, "all_electrons_eV": 0.504, "VASP_eV": {"Mn and Tl at 400 eV": -0.347, "Mn_pv and Tl_d at 400 eV": 0.613, "Mn_sv_GW and Tl_sv_GW at 900 eV": 0.539}}, {"distance_Å": 2.2, "all_electrons_eV": -1.095, "VASP_eV": {"Mn and Tl at 400 eV": -1.282, "Mn_pv and Tl_d at 400 eV": -1.04, "Mn_sv_GW and Tl_sv_GW at 900 eV": -1.069}}]}, "run_times": ["a free atom's levels in PySCF, in r²SCAN and then Hartree–Fock, to choose its frozen core, 2 runs (1 atoms): 7 to 9 s each on 16 vCPUs (AMD EPYC).", "all-electron runs of a free atom in PySCF: a search of its configurations in r²SCAN, and then LDA, PBE0, ωB97M-V, Hartree–Fock, MP2 and CCSD(T), 2 runs (1 atoms): 27 to 54 s each on 16 vCPUs (AMD EPYC).", "all-electron runs of the pair at each distance in PySCF: a search of its configurations in r²SCAN, and then LDA, PBE0, ωB97M-V, Hartree–Fock, MP2 and CCSD(T) (2 atoms): 12,753 s on 32 vCPUs (AMD EPYC).", "a search of the pair's configurations, in all-electron Hartree–Fock in PySCF (2 atoms): 6,895 s on 32 vCPUs (AMD EPYC).", "all-electron runs of a free atom in PySCF, from each high-spin filling of its s and d orbitals: r²SCAN, LDA, PBE0, ωB97M-V, Hartree–Fock, MP2 and CCSD(T) (1 atoms): 72 s on 16 vCPUs (AMD EPYC).", "all-electron r²SCAN single points without spin in PySCF, of the pair and its atoms (2 atoms): 474 s on 16 vCPUs (Intel Xeon)."]}